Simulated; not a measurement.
{"material": "Ag(111) on ScPO₄(100) (zircon structure)", "family": "metal films on oxides and halides", "design": {"metal": "Ag(111)", "substrate": "ScPO4(100)"}, "interface": "Ag(111) on ScPO₄(100) (zircon structure)", "metal_structure": "fcc", "model": "A clean film on a clean face, at 0 K. It is strained to a common cell with at least six of its atoms to a layer, and never to a smaller one or a multiple of that, even where the two lattices match, so it usually meets the face at many different sites. The work of adhesion is the work to part them, or twice the metal's surface energy if that is less. The contact angle follows from it by the Young–Dupré equation.", "method": "r²SCAN+rVV10 with PAW at 450 eV, in the DFT code. The learned potential PET-MAD searched for the face's reconstruction and the film's placing, and DFT relaxed the lowest that it found, with the ceramic's lower half held and the film's outer layers rigid. There is no dipole correction. Each material's crystal and surface energy, and an insulator's band edges, were calculated once beforehand, and aren't among this design's timed runs.", "check_against_measurements": {"summary": "The work of adhesion was compared with published wetting, mostly read at second hand (Harding 1970, Ogino 1973, Li 1992, Gladkikh 2015, and others). Nearly all is of liquid drops, whose works were divided by 0.78, the median ratio of the liquids' measured tensions to the calculated surface energies. On 46 pairs, changes were 0.73 J/m² off, against 0.84 for predicting none, but changes of substrate alone were no better than predicting none, and Fe, Co and Ni on silica came out about 1 J/m² too low. So the least change is supported only for a change of metal. A single contact angle, fitted to all pairs, does better, at 0.60. Pairs that reacted in the laboratory were left out, though some are allowed here, such as Ti on MgO. The angle was not scored, and the height and the barrier are unchecked. Three pairs that were found later, on Y₂O₃ and BaTiO₃, were missed by 0.4 to 0.6 J/m², and leave those figures nearly as they are. Only 16 of the listed crystals were compared, so the rest are unchecked, as are films of Sb, Bi and compounds.", "properties": {"work of adhesion": {"bar": "missed, with an error in a change of 0.73 J/m² where at most 0.45 was allowed, and 73% of signs right where 80% were needed", "least_change_taken_as_resolved": "0.8 J/m²"}}, "failed": {"a work of adhesion's change between two substrates": "an error in a change of 0.68 J/m², against a bar of 0.45 and 0.60 for predicting no change"}}, "work_of_adhesion_J_per_m2": 0.52, "work_to_part_J_per_m2": 0.52, "work_to_part_before_sides_relax_J_per_m2": 0.56, "work_to_part_by_PET_MAD_J_per_m2": 0.29, "given_back_as_sides_relax_J_per_m2": {"film": 0.0, "ceramic": 0.03}, "contact_angle_degrees": 125, "metal_surface_energy_J_per_m2": 1.24, "ceramic_surface_energy_mean_of_both_faces_J_per_m2": 0.94, "first_layer_above_highest_ceramic_atom_angstrom": 2.38, "first_layer_to_nearest_ceramic_atom": {"Ag–O": {"least_angstrom": 2.45, "mean_angstrom": 3.01, "film_atoms": 16, "film_atoms_near_the_least": 7, "near_means_within_angstrom": 0.35}, "Ag–Sc": {"least_angstrom": 3.61, "mean_angstrom": 4.02, "film_atoms": 16, "film_atoms_near_the_least": 6, "near_means_within_angstrom": 0.35}, "Ag–P": {"least_angstrom": 3.56, "mean_angstrom": 3.96, "film_atoms": 16, "film_atoms_near_the_least": 6, "near_means_within_angstrom": 0.35}}, "in_the_top_angstrom_of_a_cell_of_the_bare_face": "2 O", "area_angstrom2": 114.0, "film_principal_strains": [0.0045, -0.0135], "angle_as_laid_between_film_shortest_in_plane_bond_and_face_shortest_repeat_degrees": 0.0, "k_mesh": [4, 2, 1], "electron_barrier_with_HSE06_edges_eV": 1.98, "ceramic_HSE06_gap_on_its_mesh_eV": 6.75, "barrier_range_over_the_middle_atoms_eV": 0.14, "barrier_definition": "The bulk's HSE06 conduction edge, lined up on the electrostatic potential at the slab's middle atoms, less the slab's r²SCAN+rVV10 Fermi level. The range is the span of those atoms' line-ups. That span is between single sites of a thin, relaxed slab, and isn't the mean's error. In 173 test designs the innermost atoms alone moved the mean by at most about 0.25 eV.", "bulk_HSE06_and_r2SCAN_edges_seconds_on_16_CPUs": 99, "crystals": ["ScPO₄ is indexed in I41/amd, with a = 6.565 Å, c = 5.790 Å, as DFT relaxed it. It started from the Crystallography Open Database's entry 9001949, which PET-MAD relaxed first."], "structure_relaxed_by_PET_MAD": {"cell_angstrom": [[5.79, 0.0, 0.0], [0.0, 19.695, 0.0], [0.0, 0.0, 29.506]], "elements": ["O", "O", "O", "O", "O", "O", "Sc", "Sc", "Sc", "Sc", "Sc", "Sc", "P", "P", "P", "O", "O", "O", "P", "P", "P", "O", "O", "O", "O", "O", "O", "O", "O", "O", "O", "O", "O", "O", "O", "O", "O", "O", "O", "O", "O", "O", "Sc", "Sc", "Sc", "Sc", "Sc", "Sc", "P", "P", "P", "P", "P", "P", "O", "O", "O", "O", "O", "O", "O", "O", "O", "O", "O", "O", "O", "O", "O", "O", "O", "O", "O", "O", "O", "O", "O", "O", "Sc", "Sc", "Sc", "Sc", "Sc", "Sc", "P", "P", "P", "P", "P", "P", "O", "O", "O", "O", "O", "O", "O", "O", "O", "O", "O", "O", "O", "O", "O", "O", "O", "O", "Ag", "Ag", "Ag", "Ag", "Ag", "Ag", "Ag", "Ag", "Ag", "Ag", "Ag", "Ag", "Ag", "Ag", "Ag", "Ag", "Ag", "Ag", "Ag", "Ag", "Ag", "Ag", "Ag", "Ag", "Ag", "Ag", "Ag", "Ag", "Ag", "Ag", "Ag", "Ag", "Ag", "Ag", "Ag", "Ag", "Ag", "Ag", "Ag", "Ag", "Ag", "Ag", "Ag", "Ag", "Ag", "Ag", "Ag", "Ag", "Ag", "Ag", "Ag", "Ag", "Ag", "Ag", "Ag", "Ag", "Ag", "Ag", "Ag", "Ag", "Ag", "Ag", "Ag", "Ag"], "positions_angstrom": [[3.948, 0.001, 5.501], [3.948, 6.566, 5.501], [3.948, 13.131, 5.501], [3.288, 3.282, 5.5], [3.288, 9.847, 5.5], [3.288, 16.412, 5.5], [1.54, 3.284, 6.745], [1.54, 9.849, 6.745], [1.54, 16.414, 6.745], [5.697, 0.0, 6.744], [5.697, 6.565, 6.744], [5.697, 13.13, 6.744], [2.901, 0.0, 6.591], [2.901, 6.565, 6.591], [2.901, 13.13, 6.591], [1.876, 5.397, 6.571], [1.876, 11.962, 6.571], [1.876, 18.528, 6.571], [4.336, 3.283, 6.59], [4.336, 9.848, 6.59], [4.336, 16.413, 6.59], [1.878, 1.169, 6.576], [1.878, 7.734, 6.576], [1.878, 14.299, 6.576], [5.36, 2.115, 6.573], [5.36, 8.68, 6.573], [5.36, 15.245, 6.573], [5.359, 4.452, 6.573], [5.359, 11.017, 6.573], [5.359, 17.582, 6.573], [3.805, 19.693, 7.872], [3.805, 6.563, 7.872], [3.805, 13.128, 7.872], [3.431, 3.284, 7.872], [3.431, 9.849, 7.872], [3.431, 16.414, 7.872], [0.467, 19.694, 8.785], [0.467, 6.564, 8.785], [0.467, 13.129, 8.785], [0.98, 3.283, 8.785], [0.98, 9.848, 8.785], [0.98, 16.413, 8.785], [4.342, 0.0, 9.972], [4.342, 6.565, 9.972], [4.342, 13.13, 9.972], [2.895, 3.282, 9.972], [2.895, 9.848, 9.972], [2.895, 16.413, 9.972], [5.79, 3.282, 9.972], [5.79, 9.848, 9.972], [5.79, 16.413, 9.972], [1.447, 0.0, 9.972], [1.447, 6.565, 9.972], [1.447, 13.13, 9.972], [4.815, 4.47, 9.972], [4.815, 11.035, 9.972], [4.815, 17.6, 9.972], [2.422, 5.378, 9.972], [2.422, 11.943, 9.972], [2.422, 18.508, 9.972], [4.815, 2.095, 9.972], [4.815, 8.66, 9.972], [4.815, 15.225, 9.972], [2.422, 1.187, 9.972], [2.422, 7.752, 9.972], [2.422, 14.318, 9.972], [0.972, 3.284, 11.177], [0.973, 9.849, 11.175], [0.972, 16.412, 11.176], [0.476, 0.0, 11.176], [0.474, 6.562, 11.176], [0.476, 13.131, 11.178], [3.42, 3.277, 12.118], [3.417, 9.845, 12.111], [3.421, 16.402, 12.112], [3.817, 19.691, 12.109], [3.816, 6.554, 12.113], [3.818, 13.134, 12.121], [1.508, 3.276, 13.207], [1.506, 9.842, 13.201], [1.505, 16.407, 13.203], [5.738, 19.692, 13.199], [5.729, 6.559, 13.201], [5.736, 13.119, 13.212], [2.898, 19.687, 13.358], [2.886, 6.561, 13.354], [2.896, 13.123, 13.367], [4.345, 3.274, 13.362], [4.346, 9.84, 13.353], [4.346, 16.409, 13.356], [1.887, 1.166, 13.384], [1.874, 7.733, 13.365], [1.881, 14.296, 13.4], [5.363, 2.105, 13.381], [5.36, 8.668, 13.368], [5.356, 15.234, 13.39], [1.876, 5.386, 13.378], [1.883, 11.95, 13.38], [1.883, 18.516, 13.379], [5.352, 4.451, 13.392], [5.358, 11.014, 13.376], [5.358, 17.58, 13.376], [3.93, 19.686, 14.478], [3.9, 6.574, 14.49], [3.916, 13.113, 14.5], [3.325, 3.266, 14.496], [3.334, 9.834, 14.492], [3.316, 16.417, 14.48], [4.573, 19.287, 16.876], [3.121, 36.507, 16.884], [4.603, 24.207, 16.896], [3.123, 21.759, 16.86], [7.434, 19.282, 16.897], [6.033, 36.511, 16.886], [4.6, 29.135, 16.863], [3.141, 26.661, 16.873], [7.441, 24.219, 16.883], [6.044, 21.746, 16.88], [4.591, 34.047, 16.873], [3.132, 31.596, 16.867], [7.456, 29.12, 16.903], [6.058, 26.672, 16.904], [7.434, 34.046, 16.888], [6.058, 31.578, 16.863], [6.014, 20.072, 19.273], [4.569, 37.312, 19.25], [6.023, 24.998, 19.287], [4.573, 22.533, 19.26], [3.129, 20.081, 19.248], [7.482, 37.306, 19.266], [6.025, 29.92, 19.272], [4.579, 27.466, 19.255], [3.134, 25.0, 19.257], [7.478, 22.535, 19.269], [6.02, 34.846, 19.275], [4.583, 32.382, 19.256], [3.142, 29.927, 19.254], [7.494, 27.458, 19.274], [3.135, 34.844, 19.252], [7.484, 32.38, 19.268], [7.475, 20.863, 21.653], [6.028, 18.401, 21.653], [7.475, 25.786, 21.653], [6.028, 23.325, 21.653], [4.58, 20.863, 21.653], [3.133, 18.401, 21.653], [7.475, 30.71, 21.653], [6.028, 28.248, 21.653], [4.58, 25.786, 21.653], [3.133, 23.325, 21.653], [7.475, 35.634, 21.653], [6.028, 33.172, 21.653], [4.58, 30.71, 21.653], [3.133, 28.248, 21.653], [4.58, 35.634, 21.653], [3.133, 33.172, 21.653], [4.58, 19.221, 24.006], [3.133, 36.455, 24.006], [4.58, 24.145, 24.006], [3.133, 21.683, 24.006], [7.475, 19.221, 24.006], [6.028, 36.455, 24.006], [4.58, 29.069, 24.006], [3.133, 26.607, 24.006], [7.475, 24.145, 24.006], [6.028, 21.683, 24.006], [4.58, 33.993, 24.006], [3.133, 31.531, 24.006], [7.475, 29.069, 24.006], [6.028, 26.607, 24.006], [7.475, 33.993, 24.006], [6.028, 31.531, 24.006]]}, "structure_relaxed_by_DFT": {"cell_angstrom": [[5.79, 0.0, 0.0], [0.0, 19.695, 0.0], [0.0, 0.0, 29.506]], "elements": ["O", "O", "O", "O", "O", "O", "Sc", "Sc", "Sc", "Sc", "Sc", "Sc", "P", "P", "P", "O", "O", "O", "P", "P", "P", "O", "O", "O", "O", "O", "O", "O", "O", "O", "O", "O", "O", "O", "O", "O", "O", "O", "O", "O", "O", "O", "Sc", "Sc", "Sc", "Sc", "Sc", "Sc", "P", "P", "P", "P", "P", "P", "O", "O", "O", "O", "O", "O", "O", "O", "O", "O", "O", "O", "O", "O", "O", "O", "O", "O", "O", "O", "O", "O", "O", "O", "Sc", "Sc", "Sc", "Sc", "Sc", "Sc", "P", "P", "P", "P", "P", "P", "O", "O", "O", "O", "O", "O", "O", "O", "O", "O", "O", "O", "O", "O", "O", "O", "O", "O", "Ag", "Ag", "Ag", "Ag", "Ag", "Ag", "Ag", "Ag", "Ag", "Ag", "Ag", "Ag", "Ag", "Ag", "Ag", "Ag", "Ag", "Ag", "Ag", "Ag", "Ag", "Ag", "Ag", "Ag", "Ag", "Ag", "Ag", "Ag", "Ag", "Ag", "Ag", "Ag", "Ag", "Ag", "Ag", "Ag", "Ag", "Ag", "Ag", "Ag", "Ag", "Ag", "Ag", "Ag", "Ag", "Ag", "Ag", "Ag", "Ag", "Ag", "Ag", "Ag", "Ag", "Ag", "Ag", "Ag", "Ag", "Ag", "Ag", "Ag", "Ag", "Ag", "Ag", "Ag"], "positions_angstrom": [[3.948, 0.001, 5.501], [3.948, 6.566, 5.501], [3.948, 13.131, 5.501], [3.288, 3.282, 5.5], [3.288, 9.847, 5.5], [3.288, 16.412, 5.5], [1.54, 3.284, 6.745], [1.54, 9.849, 6.745], [1.54, 16.414, 6.745], [5.697, 0.0, 6.744], [5.697, 6.565, 6.744], [5.697, 13.13, 6.744], [2.901, 0.0, 6.591], [2.901, 6.565, 6.591], [2.901, 13.13, 6.591], [1.876, 5.397, 6.571], [1.876, 11.962, 6.571], [1.876, 18.528, 6.571], [4.336, 3.283, 6.59], [4.336, 9.848, 6.59], [4.336, 16.413, 6.59], [1.878, 1.169, 6.576], [1.878, 7.734, 6.576], [1.878, 14.299, 6.576], [5.36, 2.115, 6.573], [5.36, 8.68, 6.573], [5.36, 15.245, 6.573], [5.359, 4.452, 6.573], [5.359, 11.017, 6.573], [5.359, 17.582, 6.573], [3.805, 19.693, 7.872], [3.805, 6.563, 7.872], [3.805, 13.128, 7.872], [3.431, 3.284, 7.872], [3.431, 9.849, 7.872], [3.431, 16.414, 7.872], [0.467, 19.694, 8.785], [0.467, 6.564, 8.785], [0.467, 13.129, 8.785], [0.98, 3.283, 8.785], [0.98, 9.848, 8.785], [0.98, 16.413, 8.785], [4.342, 0.0, 9.972], [4.342, 6.565, 9.972], [4.342, 13.13, 9.972], [2.895, 3.282, 9.972], [2.895, 9.848, 9.972], [2.895, 16.413, 9.972], [5.79, 3.282, 9.972], [5.79, 9.848, 9.972], [5.79, 16.413, 9.972], [1.447, 0.0, 9.972], [1.447, 6.565, 9.972], [1.447, 13.13, 9.972], [4.815, 4.47, 9.972], [4.815, 11.035, 9.972], [4.815, 17.6, 9.972], [2.422, 5.378, 9.972], [2.422, 11.943, 9.972], [2.422, 18.508, 9.972], [4.815, 2.095, 9.972], [4.815, 8.66, 9.972], [4.815, 15.225, 9.972], [2.422, 1.187, 9.972], [2.422, 7.752, 9.972], [2.422, 14.318, 9.972], [0.982, 3.282, 11.159], [0.983, 9.847, 11.157], [0.981, 16.412, 11.159], [0.467, -0.0, 11.159], [0.466, 6.564, 11.158], [0.467, 13.131, 11.16], [3.412, 3.279, 12.066], [3.41, 9.848, 12.062], [3.413, 16.41, 12.06], [3.828, 19.692, 12.058], [3.828, 6.559, 12.064], [3.827, 13.134, 12.066], [1.506, 3.281, 13.233], [1.508, 9.845, 13.228], [1.503, 16.41, 13.232], [5.738, 19.694, 13.228], [5.73, 6.565, 13.232], [5.734, 13.125, 13.233], [2.898, 19.692, 13.304], [2.889, 6.564, 13.303], [2.894, 13.127, 13.311], [4.346, 3.279, 13.31], [4.348, 9.846, 13.303], [4.345, 16.411, 13.304], [1.89, 1.171, 13.318], [1.881, 7.737, 13.307], [1.884, 14.302, 13.33], [5.359, 2.107, 13.321], [5.356, 8.671, 13.307], [5.35, 15.235, 13.321], [1.882, 5.388, 13.317], [1.886, 11.953, 13.316], [1.888, 18.519, 13.32], [5.351, 4.455, 13.323], [5.358, 11.02, 13.31], [5.356, 17.584, 13.319], [3.925, 19.693, 14.425], [3.901, 6.572, 14.438], [3.913, 13.117, 14.442], [3.328, 3.274, 14.441], [3.339, 9.843, 14.44], [3.318, 16.415, 14.425], [4.581, 19.284, 16.829], [3.123, 36.512, 16.838], [4.604, 24.204, 16.831], [3.121, 21.752, 16.827], [7.434, 19.279, 16.814], [6.04, 36.509, 16.801], [4.59, 29.13, 16.827], [3.133, 26.664, 16.827], [7.444, 24.208, 16.816], [6.045, 21.742, 16.793], [4.595, 34.05, 16.825], [3.125, 31.596, 16.831], [7.443, 29.121, 16.814], [6.056, 26.666, 16.806], [7.436, 34.045, 16.808], [6.051, 31.578, 16.798], [6.018, 20.079, 19.172], [4.575, 37.309, 19.159], [6.025, 25.005, 19.18], [4.577, 22.533, 19.16], [3.127, 20.076, 19.155], [7.479, 37.309, 19.169], [6.024, 29.925, 19.174], [4.58, 27.46, 19.16], [3.134, 24.995, 19.157], [7.474, 22.54, 19.172], [6.022, 34.85, 19.175], [4.581, 32.38, 19.162], [3.132, 29.921, 19.158], [7.486, 27.462, 19.17], [3.131, 34.84, 19.155], [7.477, 32.386, 19.171], [7.475, 20.866, 21.515], [6.027, 18.404, 21.515], [7.475, 25.79, 21.515], [6.027, 23.328, 21.515], [4.58, 20.866, 21.515], [3.133, 18.404, 21.515], [7.475, 30.714, 21.515], [6.027, 28.252, 21.515], [4.58, 25.79, 21.515], [3.133, 23.328, 21.515], [7.475, 35.638, 21.515], [6.027, 33.176, 21.515], [4.58, 30.714, 21.515], [3.133, 28.252, 21.515], [4.58, 35.638, 21.515], [3.133, 33.176, 21.515], [4.58, 19.225, 23.868], [3.133, 36.458, 23.868], [4.58, 24.149, 23.868], [3.133, 21.687, 23.868], [7.475, 19.225, 23.868], [6.027, 36.458, 23.868], [4.58, 29.072, 23.868], [3.133, 26.611, 23.868], [7.475, 24.149, 23.868], [6.027, 21.687, 23.868], [4.58, 33.996, 23.868], [3.133, 31.534, 23.868], [7.475, 29.072, 23.868], [6.027, 26.611, 23.868], [7.475, 33.996, 23.868], [6.027, 31.534, 23.868]]}, "run_times": ["search of a film's placings with PET-MAD (172 atoms): 105 s on 16 vCPUs (AMD EPYC).", "r²SCAN+rVV10 relaxation of a slab, 5 runs (64 to 172 atoms): 65 to 492 s each on 16 vCPUs (AMD EPYC).", "r²SCAN+rVV10 levels of a slab (172 atoms): 158 s on 16 vCPUs (AMD EPYC)."]}